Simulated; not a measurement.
{"material": "amorphous Ni₅₆Y₃₆Si₈", "family": "amorphous metals", "design": {"base": "Ni", "second": "Y", "second_percent": 36, "third": "Si", "third_percent": 8, "fourth": null, "fourth_percent": 0}, "nominal_atomic_percent": {"Ni": 56.0, "Si": 8.0, "Y": 36.0}, "method": "One cell of this glass, which learned potentials quenched from the melt and DFT then relaxed. One cell's values scatter about the glass's. So fast a quench leaves more disorder than a real glass has, and the composition may really crystallise or unmix. VASP then calculated the cells in r²SCAN at one k-point, without spin. A cell counts as relaxed if no force is over 0.15 eV/Å. For the moduli, our DFT code relaxed the atoms of this cell further, to a tolerance of 0.01 eV/Å, in r²SCAN at one k-point, at VASP's volume and with spin treated as in VASP. Atoms moved by up to 0.33 Å, so the moduli are of a slightly different structure from the other values'. Our DFT code then relaxed the atoms again under each of six strains, at ±1%. A cell gives no moduli if an atom then moves by over 0.15 Å. One k-point is coarse for a metal, so a finer mesh could move the moduli either way. The moduli are Voigt's averages, an upper bound. Neighbours are counted within the mean of their solid-angle shells, and their means are over the atoms. The mean bond length averages each kind of bond's median. The formation energy is from the elements' crystals and molecules, whose runs had their own cutoff and k-meshes, with no correction.", "check_against_measurements": {"summary": "Against measurements on amorphous metals, this method's mean error, and its root-mean-square error in a change, were: density 3% high and 9% (31 cases); Young's modulus 9% low and 17% (58 cases, and 2 with no value). Over amorphous materials of all sorts, they were 1% high and 2% for 50 bond lengths, and 1% high and 13% for 53 coordination numbers. No formation energy or thermal conductivity was compared. Magnetisations were compared almost only for alloys rich in Fe, Co and Ni. The spins start parallel, so a dilute alloy can keep a moment here and really be no ferromagnet, as Co₄₅Y₅₅ did, with 0.12 T. Moduli for which DFT relaxed the atoms under strain, as here, weren't compared with measurements. In those that were, a learned potential proposed how the atoms shift, which relaxes them less fully, and so gives stiffer values. So this record's method is probably further below measured moduli, on average, than that comparison shows.", "properties": {"density": {"bar": "missed, with an error in a change of 9%, against a bar of 5.5% and 80% for predicting no change", "least_change_taken_as_resolved": "10%"}, "Young's modulus": {"bar": "unchecked", "least_change_taken_as_resolved": "22%"}}}, "atoms_in_the_cell": {"Ni": 56, "Si": 8, "Y": 36}, "density_g_per_cm3": 6.38, "youngs_modulus_gpa": 72.096, "mean_coordination": 11.32, "mean_bond_length_angstrom": 2.865, "formation_energy_ev_per_atom": -0.382, "bulk_modulus_gpa": 92.381, "shear_modulus_gpa": 26.314, "failures": [], "structure_from_the_learned_potential": {"cubic_cell_side_angstrom": 12.02, "positions_angstrom": {"Ni": [[0.775, 5.513, 0.95], [0.799, 6.573, 3.106], [11.434, 2.653, 7.967], [9.069, 5.613, 6.657], [10.557, 7.411, 8.448], [5.138, 0.034, 9.331], [8.346, 10.891, 4.905], [11.849, 8.133, 6.461], [0.816, 4.565, 4.709], [6.134, 10.439, 10.765], [9.652, 4.855, 1.295], [11.789, 2.533, 3.731], [5.8, 9.79, 0.976], [3.121, 6.795, 9.639], [1.526, 6.695, 5.53], [3.57, 1.844, 10.583], [4.375, 9.838, 5.964], [0.385, 0.289, 4.249], [0.722, 10.645, 11.159], [8.887, 11.088, 7.292], [4.349, 0.241, 6.559], [11.272, 8.824, 11.012], [9.094, 9.0, 3.109], [6.029, 11.481, 5.14], [10.679, 10.702, 5.623], [8.534, 5.973, 11.628], [7.292, 4.872, 1.423], [10.384, 4.007, 5.155], [11.276, 4.748, 2.943], [4.843, 7.825, 2.042], [7.607, 11.529, 9.312], [1.884, 1.714, 2.917], [10.947, 0.012, 11.867], [3.681, 9.883, 2.023], [8.5, 3.39, 11.778], [1.418, 7.67, 8.104], [11.244, 9.904, 1.101], [5.719, 6.934, 8.851], [4.747, 5.693, 1.203], [6.797, 7.086, 6.28], [1.806, 8.853, 10.146], [3.154, 4.762, 5.439], [7.2, 8.111, 10.481], [8.047, 7.107, 8.453], [5.282, 2.769, 9.132], [1.961, 9.1, 6.117], [9.191, 3.242, 7.352], [7.689, 1.118, 4.666], [11.16, 6.452, 4.818], [7.925, 3.484, 5.379], [8.863, 9.449, 9.053], [7.583, 3.02, 9.38], [4.0, 3.582, 0.068], [4.266, 1.615, 1.796], [1.647, 3.731, 11.389], [4.18, 3.079, 6.803]], "Si": [[2.956, 5.62, 11.73], [0.045, 3.655, 9.82], [9.444, 7.666, 10.418], [0.844, 11.089, 6.088], [3.629, 1.42, 8.304], [5.53, 3.504, 1.728], [2.379, 1.965, 0.584], [9.026, 1.191, 0.5]], "Y": [[2.955, 10.441, 8.251], [3.186, 11.446, 4.181], [6.853, 1.208, 7.326], [2.557, 4.333, 2.584], [9.972, 11.716, 2.871], [6.363, 9.596, 7.884], [1.119, 11.593, 1.643], [2.958, 4.253, 8.951], [9.226, 8.431, 6.207], [6.355, 1.519, 11.383], [11.485, 2.803, 0.788], [5.106, 2.238, 4.468], [9.657, 1.283, 9.609], [11.911, 9.075, 3.906], [7.26, 7.581, 1.219], [6.041, 5.037, 10.839], [9.439, 4.858, 9.451], [0.37, 6.426, 10.395], [5.595, 5.489, 4.013], [3.094, 7.927, 3.89], [1.651, 2.172, 6.013], [8.742, 10.353, 11.714], [6.463, 11.876, 2.393], [3.714, 11.368, 11.735], [6.388, 8.964, 4.193], [1.757, 8.254, 0.841], [6.474, 4.662, 7.354], [10.237, 1.276, 5.87], [4.573, 8.21, 11.083], [11.894, 5.279, 7.161], [11.451, 10.071, 8.509], [1.088, 1.03, 9.95], [8.588, 2.908, 2.829], [3.904, 7.076, 6.937], [8.801, 6.009, 3.929], [10.606, 7.264, 1.316]]}}, "structure_relaxed_by_dft": {"cubic_cell_side_angstrom": 12.044, "positions_angstrom": {"Ni": [[0.821, 5.565, 0.938], [0.804, 6.585, 3.078], [11.409, 2.703, 7.993], [9.008, 5.529, 6.659], [10.661, 7.486, 8.546], [5.161, 0.068, 9.359], [8.334, 10.938, 5.116], [11.924, 8.273, 6.478], [0.764, 4.634, 4.742], [6.153, 10.508, 10.821], [9.595, 4.892, 1.345], [11.844, 2.554, 3.734], [5.779, 9.798, 0.957], [3.156, 6.785, 9.692], [1.518, 6.719, 5.574], [3.614, 1.906, 10.597], [4.429, 9.86, 5.975], [0.347, 0.296, 4.279], [0.716, 10.705, 11.162], [8.978, 11.084, 7.389], [4.396, 0.284, 6.541], [11.297, 8.861, 11.005], [9.155, 8.876, 3.27], [6.03, 11.509, 5.113], [10.69, 10.664, 5.645], [8.507, 5.959, 11.64], [7.25, 4.839, 1.407], [10.418, 3.987, 5.149], [11.283, 4.733, 2.94], [4.882, 7.878, 2.063], [7.619, 11.532, 9.32], [1.881, 1.698, 2.914], [10.967, 0.023, 11.854], [3.68, 9.931, 2.036], [8.509, 3.379, 11.816], [1.398, 7.706, 8.143], [11.251, 9.891, 1.114], [5.79, 6.947, 8.834], [4.737, 5.748, 1.232], [6.817, 7.06, 6.316], [1.829, 8.913, 10.145], [3.119, 4.785, 5.446], [7.243, 8.093, 10.482], [8.112, 7.114, 8.468], [5.312, 2.765, 9.078], [2.035, 9.151, 6.091], [9.148, 3.19, 7.381], [7.705, 1.08, 4.61], [11.197, 6.525, 4.788], [7.983, 3.424, 5.369], [8.931, 9.45, 9.109], [7.587, 3.007, 9.316], [3.981, 3.614, 0.122], [4.255, 1.562, 1.766], [1.656, 3.759, 11.395], [4.186, 3.077, 6.775]], "Si": [[2.971, 5.631, 11.778], [0.07, 3.721, 9.809], [9.49, 7.647, 10.493], [0.819, 11.089, 6.101], [3.62, 1.426, 8.302], [5.485, 3.489, 1.761], [2.373, 1.988, 0.564], [9.055, 1.147, 0.519]], "Y": [[2.973, 10.506, 8.221], [3.154, 11.449, 4.206], [6.906, 1.165, 7.315], [2.496, 4.302, 2.609], [9.916, 11.65, 2.911], [6.42, 9.607, 7.911], [1.059, 11.675, 1.614], [2.944, 4.265, 8.936], [9.306, 8.381, 6.266], [6.387, 1.554, 11.396], [11.476, 2.87, 0.732], [5.128, 2.22, 4.448], [9.657, 1.274, 9.653], [12.013, 9.125, 3.886], [7.289, 7.584, 1.227], [5.991, 5.036, 10.84], [9.452, 4.844, 9.482], [0.406, 6.471, 10.449], [5.579, 5.459, 4.006], [3.109, 7.889, 3.881], [1.654, 2.193, 6.008], [8.749, 10.369, 11.71], [6.428, 11.875, 2.356], [3.699, 11.42, 11.739], [6.439, 8.968, 4.235], [1.777, 8.343, 0.828], [6.438, 4.637, 7.317], [10.264, 1.26, 5.886], [4.622, 8.236, 11.044], [11.849, 5.358, 7.188], [11.497, 10.147, 8.552], [1.11, 1.1, 9.915], [8.625, 2.889, 2.822], [3.904, 7.093, 6.987], [8.811, 5.983, 3.972], [10.638, 7.268, 1.349]]}}, "run_times": ["tight r²SCAN relaxation in our DFT code, 6 runs (100 atoms): 34 to 82 s each on 16 vCPUs (AMD EPYC, Intel Xeon).", "r²SCAN relaxations in our DFT code at a strain of each sign, 23 runs (100 atoms): 64 to 372 s each on 16 vCPUs (AMD EPYC, Intel Xeon)."]}